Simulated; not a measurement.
{"formula": "K2FeF4", "space_group": "I4/mmm", "property": "relaxed structure and formation energy", "method": {"name": "r²SCAN+U (U = 2.5 eV on Fe)", "program": "dft", "known_error": "On oxides and halides with a U in our tests, it missed measured formation enthalpies by 0.03 eV per atom and volumes by 1% on average. Its competing phases and elements may have used any of our builds. Put on one zero, their energies agreed within 0.13 meV per atom in nine of ten, but about one magnetic run in fifty ended in another state."}, "notes": ["A learned potential took the relaxation's first steps, and DFT finished it. No distortion of lower symmetry was looked for, except any that an order of spins or orbitals brings, so the crystal may be unstable against one.", "The hull is built from a list of measured and predicted phases of these elements, in the same method. Most of those were relaxed by a learned potential and then loosely by DFT, which in a few left the potential's cell as it was.", "The energies of the metals with a U, and of O₂, F₂ and Cl₂, each have a shift that is fitted to measured formation enthalpies.", "In our tests on fluorides of Cr and Co, the method favoured the metal's higher valence by about 0.2 eV per metal atom, which bears on the energy above the hull.", "A label such as F1 counts that element's sites, in the structure's order.", "The formation energy is relative to bcc K, Fe's fitted energy and F₂'s fitted energy.", "Its gap is called direct or indirect in the zone of the magnetic cell, which is twice as large as the crystal's primitive cell and folds its bands.", "In our tests on five chlorides and bromides, the gap in r²SCAN with a U was up to 1.5 eV too narrow. We have tested no fluoride, whose gap may be several eV too narrow.", "r²SCAN+U can choose the wrong magnetic order, or give one to a crystal that really has none."], "caution": "Some of these results are doubtful; see the notes after them.", "structure": {"cell": {"a": 4.175, "c": 12.849}, "sites": [["K", "4e", 0, 0, 0.3584], ["Fe", "2a", 0, 0, 0], ["F", "4c", 0, 0.5, 0], ["F", "4e", 0, 0, 0.1565]], "relaxed_in": "r²SCAN+U (U = 2.5 eV on Fe)", "before_relaxation": {"source": "a calculated one from the Materials Cloud three-dimensional crystals database, as copied in the data set Massive Atomic Diversity", "space_group": "I4/mmm", "cell": {"a": 4.086, "c": 13.038}, "sites": [["K", "4e", 0, 0, 0.3556], ["Fe", "2a", 0, 0, 0], ["F", "4c", 0, 0.5, 0], ["F", "4e", 0, 0, 0.1572]]}}, "values": {"formation_energy_eV_per_atom": -2.842, "energy_above_hull_meV_per_atom": 0, "band_gap_eV": 3.04, "gap_is_direct": false, "least_direct_gap_eV": 3.06, "density_g_per_cm3": 3.11, "volume_Å3_per_atom": 16.0, "magnetic_order": "antiferromagnetic", "kind_of_order_is_decided_in_this_method": true, "net_moment_μB_per_formula_unit": 0.0, "dimensions_of_bonding": 3, "is_polar": false, "nearest_neighbours_Å": {"Fe–F": 2.01, "K–F": 2.59}, "neighbours": {"K": "9 F (1 at 2.59, 4 at 2.77 and 4 at 2.96 Å)", "Fe": "6 F (2 at 2.01 and 4 at 2.09 Å) [FeF₆ octahedron]", "F1": "2 Fe at 2.09 Å (180° apart) and 4 K at 2.77 Å", "F2": "1 Fe at 2.01 Å and 5 K (1 at 2.59 and 4 at 2.96 Å)"}, "shortest_distances_of_other_pairs_Å": {"K–Fe": 3.47, "K–K": 3.64}, "lowest_mixture_of_other_formulas": [{"formula": "K3Fe2F7", "space_group": "I4/mmm", "share_of_atoms": 0.857, "formation_energy_eV_per_atom": -2.82, "structure_is_by_analogy": true}, {"formula": "KF", "space_group": "Fm-3m", "share_of_atoms": 0.143, "formation_energy_eV_per_atom": -2.939, "structure_is_from": "the Materials Project"}], "energy_above_that_mixture_meV_per_atom": -5}, "notes_on_the_results": {"notes": ["Through its 6 F, Fe shares corners with 4 Fe (Fe–F–Fe 180°). That count leaves out K.", "Another structure of this formula, one built by analogy in space group Cmce, is level with the crystal, and has nearly the same volume.", "The relaxed crystal is itself among the listed phases, one built by analogy with a form of K₂MnF₄.", "Occupations of the d shells' natural orbitals, out of 1 for each spin, with U = 2.5 eV on Fe: Fe, majority 1.00 × 3, 0.99 × 2 and minority 0.99, 0.10, 0.07, 0.03 × 2.", "The electrons with a U may settle in several states, and this is the lowest that a search found in this cell."]}, "run_times": {"relaxation_and_ground_state": ["r²SCAN+U single point, 14 runs: from 5 s (7 atoms, 100 k-points, light settings) to 16 s (14 atoms, 48 k-points, spin-polarised) on 4 vCPUs, summing to 2.4 min.", "r²SCAN+U single point (14 atoms, 200 k-points, spin-polarised): 11 s on 16 vCPUs (AMD EPYC).", "r²SCAN+U search for the lowest filling of the orbitals, 3 runs (spin-polarised, light settings): from 7 s to 1.8 min (both of those: 14 atoms, 3×3×3 k-mesh) on 4 vCPUs (AMD EPYC), summing to 2.2 min.", "r²SCAN+U relaxation (7 atoms, 100 k-points, spin-polarised, 5 steps): 14 s on 4 vCPUs (AMD EPYC).", "r²SCAN+U relaxation, 2 runs (14 atoms, spin-polarised): 14 s (200 k-points, 2 steps) and 19 s (48 k-points, 7 steps) on 16 vCPUs (AMD EPYC).", "r²SCAN+U single point with band energies, 2 runs (14 atoms, 200 k-points, spin-polarised): 12 s (bands at 16 k-points) and 18 s (bands at 59 k-points) on 16 vCPUs (AMD EPYC).", "Together these used 39 vCPU-minutes."]}}